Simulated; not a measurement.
{"formula": "Y3TeI7", "space_group": "P3m1", "property": "refractive index and optical absorption", "method": {"name": "r²SCAN with spin–orbit coupling, by independent particles, with the shift that would give HSE06's gap without the coupling, and without excitons, local fields or phonons", "program": "dft", "known_error": "In our tests it missed 15 measured gaps of compounds of Tl, Pb or Bi by 0.4 eV on average, mostly too low, and eight refractive indices were 4% too high."}, "notes": ["Each transition is smeared by 0.1 eV, which limits how well an onset is placed.", "Local fields would lower the index and the absorption most for light polarised perpendicular to its layers. In our tests on four layered semiconductors, that index less the one within the layers was 0.2 to 0.6 too high, so a large birefringence may be half the real one, and a small one many times too small or of the wrong sign.", "The onsets share the error of HSE06's gap. In our tests on 150 semiconductors to which it gave 1 to 4 eV, HSE06 missed the measured gap by 0.3 eV on average, and was up to about 1 eV too narrow in ionic ones.", "The remaining notes are on the crystal's structure and ground state.", "The gap of a halide in r²SCAN+rVV10 is typically 25 to 35% too narrow, by our tests.", "With spin–orbit coupling a gap in r²SCAN+rVV10 is usually too narrow, so it needn't be nearer the real one than the gap without."], "structure": {"cell": {"a": 8.638, "c": 6.915}, "sites": [["Y", "3d", 0.1609, 0.8391, 0], ["Te", "1a", 0, 0, 0.2528], ["I", "1b", "1/3", "2/3", 0.7359], ["I", "3d", 0.4988, 0.5012, 0.2417], ["I", "3d", 0.8335, 0.1665, 0.7407]], "relaxed_in": "r²SCAN+rVV10", "starting_structure": "a calculated one from the Alexandria database"}, "values": {"refractive_index_at_long_wavelengths": 2.19, "electronic_permittivity": 4.81, "refractive_index_at_589_nm": 2.34, "refractive_index_at_589_nm_by_polarisation": {"across c": 2.37, "along c": 2.27}, "birefringence_at_long_wavelengths": 0.061, "birefringence_at_589_nm": 0.092, "abbe_number": null, "onset_of_direct_absorption_at_1_per_μm_eV": 2.83, "onset_above_band_gap_eV": 0.12, "onset_of_direct_absorption_at_10_per_μm_eV": 3.22, "direct_absorption_at_589_nm_per_μm": 0, "efficiency_of_an_ideal_solar_cell_0.5_μm_thick_by_direct_absorption_percent": 6.8}, "ground_state": {"method": "r²SCAN+rVV10", "program": "dft", "energy_above_hull_meV_per_atom": 18, "magnetic_order": "none"}, "notes_on_the_results": {"notes": ["Every transition is moved up by 0.48 eV, which without the coupling would make the least direct gap 3.00 eV, as in HSE06. The coupling narrows r²SCAN's least direct gap by 0.28 eV, to 2.24 eV, which the shift makes 2.72 eV. It narrows r²SCAN's band gap by 0.28 eV, and the same change turns the 3.00 eV in HSE06 into 2.72 eV.", "Some polarisation reaches 1 per μm at 2.81 eV, and at 2.96 eV all of them do, a spread of 0.15 eV. By axis, it is first reached at 2.81 eV across c and 2.96 eV along c.", "Up to 10 eV, the mean ε₂, smoothed by 0.1 eV, has peaks of 4.3 at 4.5 eV, 5.1 at 5.5 eV and 5.5 at 7.4 eV.", "The mean index rises by 0.1446 from 656 to 486 nm, for an Abbe number of 9.2, which doesn't count, since the crystal absorbs at or near those wavelengths.", "Sunlight (AM1.5G) offers 3.8 mA/cm² above the band gap of 2.72 eV, of which a film 500 nm thick on a mirror, with no reflection at its front, absorbs 3.1. With only the radiative loss of a perfect absorber with that gap, a film's efficiency would be 6.8%.", "Without the coupling, by the same functional and shift, absorption would reach 1 per μm at 3.10 eV, which is 0.10 eV above its band gap of 3.00 eV; the index at 589 nm would be 2.32; the Abbe number would be 10.6; a film's efficiency would be 3.7%."]}, "run_times": {"this_property": ["r²SCAN single point, 2 runs (11 atoms): 14 s (36 k-points) and 26 s (150 k-points) on 4 vCPUs (Intel Xeon).", "r²SCAN single point with band energies (11 atoms, 36 k-points, bands at 50 k-points): 16 s on 16 vCPUs (Intel Xeon).", "r²SCAN single point with band energies, 2 runs (11 atoms, 36 k-points): 12 s (bands at 4 k-points) and 30 s (bands at 21 k-points) on 4 vCPUs (Intel Xeon).", "HSE06 single point with band energies (11 atoms, 36 k-points, bands at 3 k-points): 81 s on 16 vCPUs (Intel Xeon).", "r²SCAN+SOC single point with band energies (11 atoms, 36 k-points, with a search for the band edges over many further k-points): 35 s on 16 vCPUs (Intel Xeon).", "r²SCAN+SOC single point with independent-particle optics (11 atoms, 80 k-points, 2,160-point k-mesh for the optics, 348 bands): 36 min on 16 vCPUs (Intel Xeon).", "r²SCAN single point with independent-particle optics (11 atoms, 80 k-points, 2,160-point k-mesh for the optics, 174 bands): 6.9 min on 16 vCPUs (Intel Xeon).", "r²SCAN single point with independent-particle optics (11 atoms, 48 k-points, 174 bands, k·p interpolation between the k-points): 37 s on 4 vCPUs (AMD EPYC).", "Together these used 12 vCPU-hours."]}}